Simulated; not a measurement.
{"series": "Ga through openings in monolayer h-BN", "what_changes": "the opening", "about": "These values are gathered from the members' own records, and the series may have further members that aren't given here. A pair of members is compared in the methods that have both. The methods disagree on it if two put it in opposite orders, each by more than any stated margin, and it's otherwise too close to tell if one is within that margin. Signs are counted likewise. A percentage is null where the mean size is within the margin. Agreement between methods doesn't show that they're right.", "quantities": [{"quantity": "the barrier for one neutral atom to pass through, from where it lands on the upper face (0 where it falls into the opening; a low one can hide a deep trap, as it leaves out the energy to get away), in eV", "methods_and_checks": ["Plane-wave PAW DFT in our DFT code, on a neutral, free-standing sheet. r²SCAN+rVV10 (in TaS₂ and NbS₂, rev-vdW-DF2) relaxed the minima and paths, which the learned potential PET-MAD-S 1.6 proposed, and the other functionals are single points at its structures. The barriers are unchecked, as we found no measured one for a metal's passage through a known opening. Against related measurements, mostly on supported sheets or bulk crystals, r²SCAN+rVV10 missed two of our marks. Taking a top under the free atom's energy plus 0.3 eV as passable, it gave 4 of 5 reported outcomes (3 of them inferred with DFT's help), but not the only one that was blocked, Au at bilayer silica. For K on graphene it gave a binding 46% (0.46 eV) stronger, and a height just over 7% lower, than those on graphite, against marks of 25% and 7%. It met our marks on 6 bond lengths in graphene's holes (1.2% off on average; 4 are EXAFS fits of N-doped carbon powders) and on adatoms' sites and magnetism (5 of 6 right, but not Co's site). The search can miss a lower path or minimum. A second one, with other random starts and twice the effort, moved 5 of 58 random cases' barriers by over 0.1 eV: one down by 0.4 eV (53%), and four up by 8 to 14%. Another learned potential led DFT to a barrier over 0.1 eV lower in 2 of 27 (by 4 to 5%), and to such a deeper minimum in 1 of 28 (by 7% of its binding). Cells about twice as large moved 10 barriers by 0.05 eV on average (1.5% of their mean, but 45% of the smallest), and their binding energies by up to 7%, though the cases that depend most on the k-mesh weren't among them. In 4 cases VASP, on the same structures, differed by up to 0.02 eV in the barrier (at most 8%) and up to 0.13 eV in the binding energy (29% of that one)."], "members": [{"member": "a 21.8° tilt boundary of pentagons and heptagons, with B–B bonds", "r²SCAN+rVV10": 4.57, "HSE06+rVV10": 4.72, "rev-vdW-DF2": 4.77, "RPBE": 4.59}, {"member": "a 21.8° tilt boundary of pentagons and heptagons, with N–N bonds", "r²SCAN+rVV10": 2.59, "HSE06+rVV10": 2.74, "rev-vdW-DF2": 2.57, "RPBE": 2.5}, {"member": "no defect", "r²SCAN+rVV10": 7.11, "HSE06+rVV10": 7.45, "rev-vdW-DF2": 7.13, "RPBE": 6.78}, {"member": "a single B vacancy", "note": "In r²SCAN+rVV10 the opening holds the atom 8.4 eV more tightly than the perfect sheet does, so getting away costs more than passing.", "r²SCAN+rVV10": 0.44, "HSE06+rVV10": 0.38, "rev-vdW-DF2": 0.57, "RPBE": 0.72}, {"member": "a single B vacancy whose 3 rim atoms are replaced by O", "r²SCAN+rVV10": 3.15, "HSE06+rVV10": 3.32, "rev-vdW-DF2": 3.31, "RPBE": 3.28}, {"member": "a single N vacancy", "r²SCAN+rVV10": 3.39, "HSE06+rVV10": 3.56, "rev-vdW-DF2": 3.5, "RPBE": 3.49}, {"member": "a divacancy", "note": "From above the atom relaxes as far as it does from below, so no barrier was found on the way in. What holds it back is the depth of its minimum. Another drop stopped further out, at a height of 0.7 Å and 0.3 eV higher in r²SCAN+rVV10, and the hop in from there wasn't climbed. In r²SCAN+rVV10 the opening holds the atom 6.4 eV more tightly than the perfect sheet does, so getting away costs more than passing.", "r²SCAN+rVV10": 0.0}, {"member": "a four-atom hole (one B and its three neighbours)", "note": "The top is a crossing of two electronic states, and not a smooth saddle. Other functionals would put that crossing elsewhere, so their single points there are probably too low.", "r²SCAN+rVV10": 2.55, "HSE06+rVV10": 2.57, "rev-vdW-DF2": 2.69, "RPBE": 2.89}, {"member": "a four-atom hole (one N and its three neighbours)", "note": "From above the atom relaxes as far as it does from below, so no barrier was found on the way in. What holds it back is the depth of its minimum. In r²SCAN+rVV10 the opening holds the atom 6.5 eV more tightly than the perfect sheet does, so getting away costs more than passing.", "r²SCAN+rVV10": 0.0}, {"member": "a four-atom hole (one N and its three neighbours) whose 6 rim atoms are replaced by O", "r²SCAN+rVV10": 0.37, "HSE06+rVV10": 0.38, "rev-vdW-DF2": 0.44, "RPBE": 0.88}, {"member": "a four-atom hole (one N and its three neighbours) whose 6 rim atoms each carry one H", "r²SCAN+rVV10": 1.01, "HSE06+rVV10": 1.09, "rev-vdW-DF2": 1.07, "RPBE": 1.25}, {"member": "a six-atom hole (one ring)", "note": "From above the atom relaxes as far as it does from below, so no barrier was found on the way in. What holds it back is the depth of its minimum. In r²SCAN+rVV10 the opening holds the atom 4.2 eV more tightly than the perfect sheet does, so getting away costs more than passing.", "r²SCAN+rVV10": 0.0}, {"member": "a six-atom hole (one ring) whose 6 rim atoms each carry one H", "r²SCAN+rVV10": 1.02, "HSE06+rVV10": 1.14, "rev-vdW-DF2": 1.04, "RPBE": 0.98}], "agreement": {"margin": 0.1, "all methods": {"on_each_member's_sign": {"agree": 10, "disagree": 0}, "on_each_pair's_order": {"agree": 41, "disagree": 2, "too_close_to_tell": 2}}, "HSE06+rVV10 against r²SCAN+rVV10": {"on_each_member's_sign": {"agree": 10, "disagree": 0}, "on_each_pair's_order": {"agree": 42, "disagree": 0, "too_close_to_tell": 3}, "mean_difference": 0.115, "mean_absolute_difference_as_percent_of_the_mean_size": 4.8, "mean_absolute_difference_in_changes_between_members_as_percent_of_their_mean_size": 5.3}, "rev-vdW-DF2 against r²SCAN+rVV10": {"on_each_member's_sign": {"agree": 10, "disagree": 0}, "on_each_pair's_order": {"agree": 42, "disagree": 0, "too_close_to_tell": 3}, "mean_difference": 0.089, "mean_absolute_difference_as_percent_of_the_mean_size": 3.5, "mean_absolute_difference_in_changes_between_members_as_percent_of_their_mean_size": 3.5}, "RPBE against r²SCAN+rVV10": {"on_each_member's_sign": {"agree": 10, "disagree": 0}, "on_each_pair's_order": {"agree": 41, "disagree": 0, "too_close_to_tell": 4}, "mean_difference": 0.116, "mean_absolute_difference_as_percent_of_the_mean_size": 7.9, "mean_absolute_difference_in_changes_between_members_as_percent_of_their_mean_size": 11.9}}}, {"quantity": "the atom's binding energy in the deepest minimum that was found at the opening with the sheet's atoms in their places, from the free atom (positive where it binds), in eV", "methods_and_checks": ["Plane-wave PAW DFT in our DFT code, on a neutral, free-standing sheet. r²SCAN+rVV10 (in TaS₂ and NbS₂, rev-vdW-DF2) relaxed the minima and paths, which the learned potential PET-MAD-S 1.6 proposed, and the other functionals are single points at its structures. The barriers are unchecked, as we found no measured one for a metal's passage through a known opening. Against related measurements, mostly on supported sheets or bulk crystals, r²SCAN+rVV10 missed two of our marks. Taking a top under the free atom's energy plus 0.3 eV as passable, it gave 4 of 5 reported outcomes (3 of them inferred with DFT's help), but not the only one that was blocked, Au at bilayer silica. For K on graphene it gave a binding 46% (0.46 eV) stronger, and a height just over 7% lower, than those on graphite, against marks of 25% and 7%. It met our marks on 6 bond lengths in graphene's holes (1.2% off on average; 4 are EXAFS fits of N-doped carbon powders) and on adatoms' sites and magnetism (5 of 6 right, but not Co's site). The search can miss a lower path or minimum. A second one, with other random starts and twice the effort, moved 5 of 58 random cases' barriers by over 0.1 eV: one down by 0.4 eV (53%), and four up by 8 to 14%. Another learned potential led DFT to a barrier over 0.1 eV lower in 2 of 27 (by 4 to 5%), and to such a deeper minimum in 1 of 28 (by 7% of its binding). Cells about twice as large moved 10 barriers by 0.05 eV on average (1.5% of their mean, but 45% of the smallest), and their binding energies by up to 7%, though the cases that depend most on the k-mesh weren't among them. In 4 cases VASP, on the same structures, differed by up to 0.02 eV in the barrier (at most 8%) and up to 0.13 eV in the binding energy (29% of that one)."], "members": [{"member": "a 21.8° tilt boundary of pentagons and heptagons, with B–B bonds", "r²SCAN+rVV10": 1.07, "HSE06+rVV10": 1.02, "rev-vdW-DF2": 1.02, "RPBE": 0.61}, {"member": "a 21.8° tilt boundary of pentagons and heptagons, with N–N bonds", "r²SCAN+rVV10": 0.95, "HSE06+rVV10": 0.62, "rev-vdW-DF2": 0.62, "RPBE": 0.47}, {"member": "no defect", "r²SCAN+rVV10": 0.32, "HSE06+rVV10": 0.31, "rev-vdW-DF2": 0.31, "RPBE": -0.07}, {"member": "a single B vacancy", "r²SCAN+rVV10": 8.75, "HSE06+rVV10": 9.09, "rev-vdW-DF2": 8.38, "RPBE": 7.73}, {"member": "a single B vacancy whose 3 rim atoms are replaced by O", "r²SCAN+rVV10": 0.47, "HSE06+rVV10": 0.42, "rev-vdW-DF2": 0.43, "RPBE": -0.03}, {"member": "a single N vacancy", "r²SCAN+rVV10": 2.09, "HSE06+rVV10": 2.12, "rev-vdW-DF2": 1.97, "RPBE": 1.51}, {"member": "a divacancy", "r²SCAN+rVV10": 6.72, "HSE06+rVV10": 6.85, "rev-vdW-DF2": 6.02, "RPBE": 5.28}, {"member": "a four-atom hole (one B and its three neighbours)", "note": "The top is a crossing of two electronic states, and not a smooth saddle. Other functionals would put that crossing elsewhere, so their single points there are probably too low.", "r²SCAN+rVV10": 1.25, "HSE06+rVV10": 1.15, "rev-vdW-DF2": 1.16, "RPBE": 0.74}, {"member": "a four-atom hole (one N and its three neighbours)", "r²SCAN+rVV10": 6.79, "HSE06+rVV10": 6.74, "rev-vdW-DF2": 5.26, "RPBE": 4.56}, {"member": "a four-atom hole (one N and its three neighbours) whose 6 rim atoms are replaced by O", "r²SCAN+rVV10": 0.41, "HSE06+rVV10": 0.39, "rev-vdW-DF2": 0.4, "RPBE": 0.01}, {"member": "a four-atom hole (one N and its three neighbours) whose 6 rim atoms each carry one H", "r²SCAN+rVV10": 0.5, "HSE06+rVV10": 0.47, "rev-vdW-DF2": 0.46, "RPBE": 0.07}, {"member": "a six-atom hole (one ring)", "r²SCAN+rVV10": 4.54, "HSE06+rVV10": 4.49, "rev-vdW-DF2": 4.31, "RPBE": 3.82}, {"member": "a six-atom hole (one ring) whose 6 rim atoms each carry one H", "r²SCAN+rVV10": 0.62, "HSE06+rVV10": 0.56, "rev-vdW-DF2": 0.58, "RPBE": 0.17}], "agreement": {"margin": 0.1, "all methods": {"on_each_member's_sign": {"agree": 9, "disagree": 0, "too_close_to_tell": 4}, "on_each_pair's_order": {"agree": 70, "disagree": 0, "too_close_to_tell": 8}}, "HSE06+rVV10 against r²SCAN+rVV10": {"on_each_member's_sign": {"agree": 13, "disagree": 0}, "on_each_pair's_order": {"agree": 71, "disagree": 0, "too_close_to_tell": 7}, "mean_difference": -0.0192, "mean_absolute_difference_as_percent_of_the_mean_size": 3.6, "mean_absolute_difference_in_changes_between_members_as_percent_of_their_mean_size": 4.7}, "rev-vdW-DF2 against r²SCAN+rVV10": {"on_each_member's_sign": {"agree": 13, "disagree": 0}, "on_each_pair's_order": {"agree": 72, "disagree": 0, "too_close_to_tell": 6}, "mean_difference": -0.274, "mean_absolute_difference_as_percent_of_the_mean_size": 10.3, "mean_absolute_difference_in_changes_between_members_as_percent_of_their_mean_size": 12.4}, "RPBE against r²SCAN+rVV10": {"on_each_member's_sign": {"agree": 9, "disagree": 0, "too_close_to_tell": 4}, "on_each_pair's_order": {"agree": 71, "disagree": 0, "too_close_to_tell": 7}, "mean_difference": -0.739, "mean_absolute_difference_as_percent_of_the_mean_size": 27.9, "mean_absolute_difference_in_changes_between_members_as_percent_of_their_mean_size": 16.0}}}]}